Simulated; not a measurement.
{"formula": "Ba2Zn3Al5", "space_group": "Ibam", "property": "optical response and colour of a metal", "method": {"name": "r²SCAN", "program": "dft", "known_error": "In our tests on 21 metals, its reflectance near 633 nm missed the measured one by 4 percentage points in the median, but by 19 to 28 in copper, TiN and AuAl₂, and in an earlier test by 38 in VN."}, "notes": ["The spectrum is that of independent particles, without local fields or spin–orbit coupling. The free electrons' damping isn't calculated, but taken as 0.1 eV. The transitions between bands are smeared by 0.1 eV, and their lifetimes, which would smooth peaks and dips, are left out.", "A reflectance is a flat surface's at normal incidence, and the colour is that of its mirror reflection in daylight. They and ε are means over polarisations. The film is free-standing and has that mean ε, and the sunlight is AM1.5G. The sphere is far smaller than the wavelength, and a value for a range is a mean over photon energy.", "The lowest plasmon is taken as the first energy at which ε₁ rises through zero with an ε₂ under 2, or under 5 if that zero is sharp. The strongest peak of energy loss can lie far higher. Over 8 eV ε₁ often grazes zero, so the plasmon can be many eV wide, and another zero could have counted. Its energy hasn't been tested against measurement."], "structure": {"cell": {"a": 11.355, "b": 12.629, "c": 6.314}, "sites": [["Ba", "8j", 0.2457, 0.1255, 0], ["Zn", "4a", 0, 0, 0.25], ["Zn", "8j", 0.1345, 0.3793, 0], ["Al", "4b", 0.5, 0, 0.25], ["Al", "8g", 0, 0.2597, 0.25], ["Al", "8j", 0.1264, 0.8744, 0]], "relaxed_in": "r²SCAN", "starting_structure": "a calculated one from the Alexandria database"}, "values": {"unscreened_plasma_energy_of_free_electrons_eV": 4.39, "least_unscreened_plasma_energy_over_polarisations_eV": 3.94, "polarisation_of_plasmon_and_onset": "along b", "lowest_plasmon_eV": 11.48, "interband_onset_eV": null, "reflectance_percent": {"450 nm": 57, "550 nm": 54, "633 nm": 56, "650 nm": 55}, "permittivity_at_633_nm": {"ε1": -0.99, "ε2": 22}, "interband_ε2": {"0.5 eV": 39, "0.75 eV": 24, "1 eV": 17, "1.25 eV": 17, "1.5 eV": 20, "2 eV": 21, "3 eV": 16, "5 eV": 4.9}, "plasmonic_quality_−ε1/ε2_at_633_nm": 0.04, "colour_CIELAB": {"L*": 79, "a*": 2, "b*": -2, "C*": 3}, "sunlight_absorbed_by_an_opaque_piece_percent": 41, "daylight_through_a_10_nm_film_percent": 22, "width_of_hyperbolic_range_eV": 0.0, "absorption_of_a_small_sphere_in_water_um2_per_um3": {"400 to 700 nm": 14, "700 to 1350 nm": 6.8}, "mean_interband_ε2_from_800_to_2500_nm": 22}, "ground_state": {"method": "r²SCAN", "program": "dft", "energy_above_hull_meV_per_atom": 14, "magnetic_order": "none"}, "notes_on_the_results": {"notes": ["The free electrons' plasma energy is 4.39 eV (3.9 along a, 4.7 along b and 4.5 along c). The plasmon is given for light polarised along b, where the crystal conducts best. That polarisation's ε₁ first rises through zero at 1.33 eV, but with an ε₂ of 22 that is too damped to count as a plasmon. The lowest zero that is sharp, or has little loss, is the plasmon at 11.48 eV.", "Up to 8 eV, the mean ε₂ of the transitions between bands has a local peak of 23 at 1.8 eV. For light polarised along b, the ε₂ of the transitions between bands is already over 1 at 0.3 eV, the lowest energy that is looked at, so no onset is given. A clear window, in which it stays under 1 just above the plasmon, is looked for only where the plasmon lies under 5 eV.", "At 633 nm, by axis, ε is 1.7 + 17i along a, −1.7 + 24i along b and −3.0 + 25i along c. Depending on the polarisation, it reflects 50% along a, 58% along b and 59% along c, a contrast of 10 points by the unrounded values.", "The absorption of a small sphere of it in water has no strong, clear peak between 0.5 and 5 eV, but rises to 104 μm² per μm³ by 5 eV. The sphere's plasmon needs ε₁ near −3.5 and a small ε₂.", "From 1.86 eV to 2.53 eV, ε₁ is negative for one polarisation and positive for another, and that is the widest of several such stretches. But to count as hyperbolic it has to be larger in size than ε₂ in both, and no such range is 0.05 eV wide. Within that stretch it comes nearest at 2.20 eV, where ε is 1.9 + 17i along a, −2.6 + 21i along b and −3.5 + 20i along c."]}, "run_times": {"this_property": ["r²SCAN single point with independent-particle optics (20 atoms, 144 k-points, 220 bands, k·p interpolation between the k-points): 82 s on 16 vCPUs (AMD EPYC)."]}}